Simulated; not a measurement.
{"formula": "Hf3Nb2Ga3", "space_group": "P6_3/mcm", "property": "plasma frequency and Fermi velocity", "method": {"name": "r²SCAN", "program": "The DFT code and BoltzTraP2 26.3.1", "known_error": "In our tests on 28 metals, its plasma frequencies missed the measured ones by 13% in the median and were mostly too high, most of all in the magnets Fe and FeSn, at 1.7 and 2.6 times the measured."}, "notes": ["BoltzTraP2 interpolated the bands from 429 irreducible k-points. The sums over the Fermi surface are at 300 K, without spin–orbit coupling. The plasma frequency is Drude's, unscreened. All electrons are taken to have one mean free path λ, which isn't calculated. Correlations that make electrons heavier are left out."], "structure": {"cell": {"a": 7.9, "c": 5.437}, "sites": [["Hf", "6g", 0.2472, 0, 0.25], ["Nb", "4d", "1/3", "2/3", 0], ["Ga", "6g", 0.6039, 0, 0.25]], "relaxed_in": "r²SCAN", "starting_structure": "a measured one from the Crystallography Open Database"}, "values": {"plasma_frequency_eV": 2.51, "rms_fermi_velocity_1e5_m_per_s": 3.41, "resistivity_times_mean_free_path_1e-16_ohm_m2": 32.1, "lowest_plasma_frequency_eV": 2.15, "highest_plasma_frequency_eV": 3.11, "resistivity_times_mean_free_path_along_best_axis_1e-16_ohm_m2": 26.1, "resistivity_times_mean_free_path_along_worst_axis_1e-16_ohm_m2": 36.1}, "ground_state": {"method": "r²SCAN", "program": "dft", "energy_above_hull_meV_per_atom": 0, "magnetic_order": "none"}, "notes_on_the_results": {"notes": ["The plasma frequency is 2.15 eV in the ab plane and 3.11 along c, with a root mean square of 2.51.", "The resistivity times λ is 36.1 × 10⁻¹⁶ Ω m² in the ab plane and 26.1 along c, with a harmonic mean of 32.1."]}, "run_times": {"this_property": ["r²SCAN single point with band energies, 7 runs (16 atoms, 175 k-points): from 8 s (bands at 35 k-points) to 37 s (bands at 429 k-points) on 16 vCPUs (AMD EPYC), summing to 3.0 min.", "BoltzTraP2, band interpolation and Boltzmann transport, 4 runs (16 atoms): from 3 s (9 bands, 35 irreducible k-points) to 4 s (10 bands, 429 irreducible k-points) on 4 vCPUs (AMD EPYC), summing to 14 s.", "Together these used 48 vCPU-minutes."]}}